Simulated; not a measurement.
{"formula": "Hf6BP2", "space_group": "P-62m", "property": "optical response and colour of a metal", "method": {"name": "r²SCAN", "program": "dft", "known_error": "In our tests on 21 metals, its reflectance near 633 nm missed the measured one by 4 percentage points in the median, but by 19 to 28 in copper, TiN and AuAl₂, and in an earlier test by 38 in VN."}, "notes": ["The spectrum is that of independent particles, without local fields or spin–orbit coupling. The free electrons' damping isn't calculated, but taken as 0.1 eV. The transitions between bands are smeared by 0.1 eV, and their lifetimes, which would smooth peaks and dips, are left out.", "A reflectance is a flat surface's at normal incidence, and the colour is that of its mirror reflection in daylight. They and ε are means over polarisations. The film is free-standing and has that mean ε, and the sunlight is AM1.5G. The sphere is far smaller than the wavelength, and a value for a range is a mean over photon energy.", "The lowest plasmon is taken as the first energy at which ε₁ rises through zero with an ε₂ under 2, or under 5 if that zero is sharp. The strongest peak of energy loss can lie far higher. Over 8 eV ε₁ often grazes zero, so the plasmon can be many eV wide, and another zero could have counted. Its energy hasn't been tested against measurement."], "values": {"unscreened_plasma_energy_of_free_electrons_eV": 2.7, "least_unscreened_plasma_energy_over_polarisations_eV": 1.54, "polarisation_of_plasmon_and_onset": "along c", "lowest_plasmon_eV": 19.49, "interband_onset_eV": null, "reflectance_percent": {"450 nm": 56, "550 nm": 57, "633 nm": 58, "650 nm": 58}, "permittivity_at_633_nm": {"ε1": 6.3, "ε2": 32}, "interband_ε2": {"0.5 eV": 38, "0.75 eV": 30, "1 eV": 23, "1.25 eV": 25, "1.5 eV": 29, "2 eV": 31, "3 eV": 11, "5 eV": 13}, "colour_CIELAB": {"L*": 80, "a*": 0, "b*": 2, "C*": 2}, "sunlight_absorbed_by_an_opaque_piece_percent": 45, "daylight_through_a_10_nm_film_percent": 17, "width_of_hyperbolic_range_eV": 0.16, "absorption_of_a_small_sphere_in_water_um2_per_um3": {"400 to 700 nm": 14, "700 to 1350 nm": 3.4}, "mean_interband_ε2_from_800_to_2500_nm": 28}, "structure": {"cell": {"a": 7.067, "c": 3.562}, "sites": [["Hf", "3f", 0.4089, 0, 0], ["Hf", "3g", 0.7575, 0, 0.5], ["B", "1a", 0, 0, 0], ["P", "2d", "1/3", "2/3", 0.5]], "relaxed_in": "r²SCAN", "starting_structure": "a guess, made by putting other elements into a structure that a learned potential had relaxed, and scaling its cell"}, "ground_state": {"method": "r²SCAN", "program": "dft", "energy_above_hull_meV_per_atom": 34, "magnetic_order": "none"}, "notes_on_the_results": {"notes": ["The free electrons' plasma energy is 2.70 eV (1.5 across c and 4.1 along c). The plasmon is given for light polarised along c, where the crystal conducts best. That polarisation's ε₁ first rises through zero at 0.93 eV, but with an ε₂ of 13 that is too damped to count as a plasmon. The lowest zero that is sharp, or has little loss, is the plasmon at 19.49 eV.", "Up to 8 eV, the mean ε₂ of the transitions between bands has local peaks of 42 at 0.6 eV, 31 at 1.8 eV and 15 at 4.0 eV. For light polarised along c, the ε₂ of the transitions between bands is already over 1 at 0.3 eV, the lowest energy that is looked at, so no onset is given. A clear window, in which it stays under 1 just above the plasmon, is looked for only where the plasmon lies under 5 eV.", "Between 0.5 and 5 eV, a small sphere of it in water absorbs with its most prominent peak at 3.06 eV, where its cross-section for each volume is 28 μm² per μm³ and ε is −0.47 + 9.8i for the polarisation that absorbs most. By 5 eV that cross-section has risen further, to 40. The sphere's plasmon needs ε₁ near −3.5 and a small ε₂.", "From 0.32 eV to 0.48 eV the crystal is hyperbolic: ε₁ is negative for one polarisation and positive for another, and in both larger in size than ε₂. The loss matters least at 0.40 eV, where ε is 45 + 36i across c and −67 + 46i along c. Its lower end is set by the positive ε₁, and just beyond it ε is 35 + 36i across c. Its upper end is set by the positive ε₁, and just beyond it ε is 46 + 47i across c."]}, "run_times": {"this_property": ["r²SCAN single point with independent-particle optics (9 atoms, 432 k-points, 161 bands, k·p interpolation between the k-points): 2.3 min on 4 vCPUs (Intel Xeon)."]}}